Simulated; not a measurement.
{"formula": "LiTa3O8", "space_group": "P2_1/c", "property": "vacancy", "of": {"defect": "O vacancy", "site": ["O", "4e", 0.1477, 0.0652, 0.4513], "charge": 0}, "method": {"name": "r²SCAN supercell, relaxed in a fixed cell", "program": "dft", "known_error": "In 25 pure metals the vacancy's energy was 0.3 eV from the measured one on average and up to 1.1 eV off, and O's in twelve oxides 0.8 eV and up to 1.9; no alloy or metallic compound was checked, and of magnetic compounds only two oxides, whose O vacancies were 0.3 and 0.9 eV too high."}, "notes": ["It is in a supercell of 96 atoms that repeats every 9.0 Å.", "In the compound the chemical potential of O is at most its element's, and wherever it is lower, the vacancy costs less by as much.", "Only the neutral defect was calculated, though in a crystal with a gap a charged one may cost less.", "An element's sites are numbered in the order in which the structure lists them.", "The values leave out spin–orbit coupling.", "The remaining notes are on the crystal's structure and ground state.", "In a wide-gap oxide of Ti, V, Nb, Ta, Mo or W, the gap in r²SCAN is typically 0 to 15% below the measured edge of absorption, by our tests."], "values": {"formation_energy_with_its_atom_put_in_its_element_eV": 6.08, "the_same_with_no_atom_moved_eV": 6.42, "element_as": "O₂ molecules", "change_of_net_moment_muB": 0.0}, "structure": {"cell": {"a": 7.463, "b": 5.045, "c": 15.269, "beta": 107.26}, "sites": [["Li", "4e", 0.237, 0.2438, 0.0786], ["Ta", "4e", 0.0105, 0.7405, 0.1627], ["Ta", "4e", 0.2517, 0.7431, 0.4225], ["Ta", "4e", 0.498, 0.7387, 0.1666], ["O", "4e", 0.0005, 0.0634, 0.0983], ["O", "4e", 0.0854, 0.5882, 0.7844], ["O", "4e", 0.1477, 0.0652, 0.4513], ["O", "4e", 0.2345, 0.6003, 0.1545], ["O", "4e", 0.2769, 0.085, 0.8455], ["O", "4e", 0.3544, 0.6059, 0.5392], ["O", "4e", 0.4182, 0.0669, 0.2182], ["O", "4e", 0.4605, 0.5785, 0.8985]], "relaxed_in": "r²SCAN", "starting_structure": "a calculated one from the Materials Cloud three-dimensional crystals database, as copied in the data set Massive Atomic Diversity"}, "ground_state": {"method": "r²SCAN", "program": "dft", "energy_above_hull_meV_per_atom": 0, "magnetic_order": "none"}, "notes_on_the_results": {"notes": ["Of the sites that DFT relaxed, the cheapest is O3.", "Relaxing moves the nearest atoms: 2 Ta by 0.02 Å inwards on average; 1 Li by 0.34 Å outwards.", "The crystal's gap in r²SCAN is 4.17 eV, and the vacancy leaves 2.0 electrons in it, about 2.8 eV above the valence band.", "A learned potential (PET-OMat) gave DFT its first guesses, and found no other low minimum by pushing the atoms around this vacancy. From the undistorted crystal, DFT reached the same energy. Also relaxed: O1, 0.14 eV higher (its largest move is Li's 0.33 Å and its highest filled level lies about 2.8 eV above the valence band); O4, 0.46 eV higher (its largest move is Ta's 0.26 Å and its highest filled level lies about 2.5 eV above the valence band); O6, 0.63 eV higher (its largest move is Ta's 0.25 Å and its highest filled level lies about 2.6 eV above the valence band); O2, 0.66 eV higher; O5, 0.74 eV higher; O8, 0.84 eV higher; O7, 0.86 eV higher."]}, "run_times": {"this_property": ["The learned potential PET-OMat, relaxations of a supercell with a vacancy (95 atoms, 8 defect positions): 2.7 min on 16 vCPUs (AMD EPYC).", "r²SCAN relaxation in a fixed cell, 11 runs (9 k-points): from 51 s (96 atoms, 7 steps) to 2.1 min (95 atoms, 11 steps) on 16 vCPUs (AMD EPYC), summing to 15 min.", "r²SCAN single point, 31 runs: from 14 s (48 atoms, 36 k-points) to 2.3 min (95 atoms, 9 k-points, spin-polarised) on 16 vCPUs (AMD EPYC), summing to 27 min.", "r²SCAN single point (48 atoms, 18 k-points): 24 s on 4 vCPUs (AMD EPYC).", "Together these used 12 vCPU-hours.", "Its runs, timed or not, include those on the perfect crystal, but not any shared ones behind its element's energy."]}}